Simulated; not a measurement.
{"formula": "LaRh2SbP", "space_group": "P4/nmm", "property": "optical response and colour of a metal", "method": {"name": "r²SCAN", "program": "dft", "known_error": "In our tests on 21 metals, its reflectance near 633 nm missed the measured one by 4 percentage points in the median, but by 19 to 28 in copper, TiN and AuAl₂, and in an earlier test by 38 in VN."}, "notes": ["The spectrum is that of independent particles, without local fields or spin–orbit coupling. The free electrons' damping isn't calculated, but taken as 0.1 eV. The transitions between bands are smeared by 0.1 eV, and their lifetimes, which would smooth peaks and dips, are left out.", "A reflectance is a flat surface's at normal incidence, and the colour is that of its mirror reflection in daylight. They and ε are means over polarisations. The film is free-standing and has that mean ε, and the sunlight is AM1.5G. The sphere is far smaller than the wavelength, and a value for a range is a mean over photon energy.", "r²SCAN misplaces the f levels of La, so the transitions from or to them are unreliable.", "The lowest plasmon is taken as the first energy at which ε₁ rises through zero with an ε₂ under 2, or under 5 if that zero is sharp. The strongest peak of energy loss can lie far higher. Over 8 eV ε₁ often grazes zero, so the plasmon can be many eV wide, and another zero could have counted. Its energy hasn't been tested against measurement."], "values": {"unscreened_plasma_energy_of_free_electrons_eV": 3.23, "least_unscreened_plasma_energy_over_polarisations_eV": 1.99, "polarisation_of_plasmon_and_onset": "across c", "lowest_plasmon_eV": 16.71, "interband_onset_eV": null, "reflectance_percent": {"450 nm": 44, "550 nm": 42, "633 nm": 50, "650 nm": 50}, "permittivity_at_633_nm": {"ε1": 0.96, "ε2": 17}, "interband_ε2": {"0.5 eV": 44, "0.75 eV": 32, "1 eV": 23, "1.25 eV": 20, "1.5 eV": 21, "2 eV": 16, "3 eV": 12, "5 eV": 7.7}, "colour_CIELAB": {"L*": 72, "a*": 4, "b*": 0, "C*": 4}, "sunlight_absorbed_by_an_opaque_piece_percent": 49, "daylight_through_a_10_nm_film_percent": 32, "width_of_hyperbolic_range_eV": 0.0, "absorption_of_a_small_sphere_in_water_um2_per_um3": {"400 to 700 nm": 16, "700 to 1350 nm": 6.3}, "mean_interband_ε2_from_800_to_2500_nm": 27}, "structure": {"origin_choice": 2, "cell": {"a": 4.38, "c": 10.115}, "sites": [["La", "2c", 0.25, 0.25, 0.2753], ["Rh", "2a", 0.75, 0.25, 0], ["Rh", "2c", 0.25, 0.25, 0.5921], ["Sb", "2c", 0.25, 0.25, 0.8556], ["P", "2b", 0.75, 0.25, 0.5]], "relaxed_in": "r²SCAN", "starting_structure": "a calculated one from the Open Quantum Materials Database"}, "ground_state": {"method": "r²SCAN", "program": "dft", "energy_above_hull_meV_per_atom": 0, "magnetic_order": "none"}, "notes_on_the_results": {"notes": ["The free electrons' plasma energy is 3.23 eV (3.7 across c and 2.0 along c). The plasmon is given for light polarised across c, where the crystal conducts best. That polarisation's ε₁ first rises through zero at 1.07 eV, but with an ε₂ of 20 that is too damped to count as a plasmon. The lowest zero that is sharp, or has little loss, is the plasmon at 16.71 eV.", "Up to 8 eV, the mean ε₂ of the transitions between bands has a local peak of 8.5 at 6.7 eV. For light polarised across c, the ε₂ of the transitions between bands is already over 1 at 0.3 eV, the lowest energy that is looked at, so no onset is given. A clear window, in which it stays under 1 just above the plasmon, is looked for only where the plasmon lies under 5 eV.", "At 633 nm, depending on the polarisation, it reflects 48% across c and 53% along c, a contrast of 5 points.", "The absorption of a small sphere of it in water has no strong, clear peak between 0.5 and 5 eV, but rises to 55 μm² per μm³ by 5 eV. The sphere's plasmon needs ε₁ near −3.5 and a small ε₂.", "From 4.50 eV to 5.36 eV, ε₁ is negative for one polarisation and positive for another, and that is the widest of several such stretches. But to count as hyperbolic it has to be larger in size than ε₂ in both, and no such range is 0.05 eV wide. Within that stretch it comes nearest at 5.20 eV, where ε is 1.5 + 7.7i across c and −1.2 + 6.6i along c."]}, "run_times": {"this_property": ["r²SCAN single point with independent-particle optics (10 atoms, 294 k-points, 101 empty bands, k·p interpolation between the k-points): 60 min on 4 vCPUs (AMD EPYC)."]}}